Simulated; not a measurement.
{"formula": "MgHf", "space_group": "P-3m1", "property": "plasma frequency and Fermi velocity", "method": {"name": "r²SCAN", "program": "The DFT code and BoltzTraP2 26.3.1", "known_error": "In our tests on 28 metals, its plasma frequencies missed the measured ones by 13% in the median and were mostly too high, most of all in the magnets Fe and FeSn, at 1.7 and 2.6 times the measured."}, "notes": ["BoltzTraP2 interpolated the bands from 1967 irreducible k-points. The sums over the Fermi surface are at 300 K, without spin–orbit coupling. The plasma frequency is Drude's, unscreened. All electrons are taken to have one mean free path λ, which isn't calculated. Correlations that make electrons heavier are left out."], "caution": "The crystal's structure or ground state is in some doubt; see the notes after the results.", "values": {"plasma_frequency_eV": 3.28, "rms_fermi_velocity_1e5_m_per_s": 4.21, "resistivity_times_mean_free_path_1e-16_ohm_m2": 20.7, "lowest_plasma_frequency_eV": 2.2, "highest_plasma_frequency_eV": 3.71, "resistivity_times_mean_free_path_along_best_axis_1e-16_ohm_m2": 16.7, "resistivity_times_mean_free_path_along_worst_axis_1e-16_ohm_m2": 39.8}, "structure": {"cell": {"a": 3.19, "c": 10.277}, "sites": [["Mg", "2d", "1/3", "2/3", 0.1266], ["Hf", "2d", "1/3", "2/3", 0.6168]], "relaxed_in": "r²SCAN", "starting_structure": "a calculated one from the Alexandria database"}, "ground_state": {"method": "r²SCAN", "program": "dft", "energy_above_hull_meV_per_atom": 45, "magnetic_order": "none"}, "notes_on_the_results": {"notes": ["The plasma frequency is 3.71 eV in the ab plane and 2.20 along c, with a root mean square of 3.28. On their own k-mesh, these sums have 0.53 states per eV and atom at the Fermi level.", "The resistivity times λ is 16.7 × 10⁻¹⁶ Ω m² in the ab plane and 39.8 along c, with a harmonic mean of 20.7.", "The remaining notes are on the crystal's structure and ground state.", "The crystal lies 45 meV per atom above another structure of this formula, one from Alexandria in space group P4/nmm."]}, "run_times": {"this_property": ["r²SCAN single point with band energies, 5 runs (4 atoms, 576 k-points): from 10 s (bands at 101 k-points) to 29 s (bands at 320 k-points) on 4 vCPUs (AMD EPYC), summing to 80 s.", "r²SCAN single point with band energies, 2 runs (4 atoms, 576 k-points): 4 s (bands at 705 k-points) and 6 s (bands at 1,967 k-points) on 16 vCPUs (AMD EPYC).", "BoltzTraP2, band interpolation and Boltzmann transport, 4 runs (4 atoms, 4 bands): from 4 s (101 irreducible k-points) to 23 s (1,967 irreducible k-points) on 4 vCPUs (Intel Xeon), summing to 38 s.", "Together these used 11 vCPU-minutes."]}}